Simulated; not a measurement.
{"step": "cyclo[CH(SiI2)CHCHCHCH]* → (Cp)* + SiI2*", "abbreviations": {"Cp": "cyclopentadienyl, C5H5"}, "face": "HfSi(210)", "about": "Part of a network of reactions for the thermal atomic layer deposition of HfSi on itself. The slab was cut from the crystal at rev-vdW-DF2's lattice (a = 6.878, b = 3.778, c = 5.234 Å), and is 6.0 Å thick, with its lowest 42% of atoms held and Si outermost. In rev-vdW-DF2 it had the lowest surface energy of 39 endings of 9 low-index faces that aren't polar, each in its smallest cell, at chemical potentials midway between those of the film's equilibria with its two neighbouring solids. In rev-vdW-DF2's tests of this slab with Cl, CO and an adatom, a finer k-mesh than the energies' moved an energy of adsorption by up to 0.004 eV (0.2%), a wider cell (where the site was the same) by 0.009 eV (0.5%), and more held layers by 0.07 eV (4.1%), where the percentages are of those energies' mean size.", "method": "Plane-wave PAW DFT in our DFT code. rev-vdW-DF2 made the structures and vibrations, from starts that learned potentials proposed, and r²SCAN+rVV10, optB88-vdW and RPBE are single points on those structures. optB88-vdW is close kin to rev-vdW-DF2, so their agreement shows little, and RPBE has no dispersion, so it binds large fragments too weakly. A star marks what is adsorbed. Each fragment is alone in its cell on a clean face, where a film that grows is crowded and rough. Energies are electronic, with no zero-point energy unless they say so. The slab is Hf24Si24, with its lowest 20 atoms held, in a cell of 1.07 nm² by 22.5 Å, with a dipole correction. Its k-mesh is 2×2 shifted for structures and 3×3 for energies, which are extrapolated from a Gaussian smearing of 0.2 eV. Each energy had a search for lower electronic states. rev-vdW-DF2's also tested for a magnet, and the other methods have spin only where it found one. Wavenumbers are with the slab held still, so by the reduced mass the stretch of a bond to one of its atoms is too low, by up to about half where that atom is much the lighter. Reactants and products are each at their lowest found, and apart, from runs that aren't among those timed here. Atoms count as bonded within 1.22 times the sum of their covalent radii plus 0.1 Å, and hollows of different stacking aren't told apart.", "search": "The learned potential PET-MAD began 18 scans and 40 guesses with the bonds half made, and refined the lowest, which it also tried at 24 other places. Another learned potential climbed from 32 copies of the lowest tops. DFT tried 2 of the lowest paths, and a lower one may exist. Moves between sites and conformers are taken to be faster than the step. One calculator jumped between all these structures, which is the likely cause of any warning on its trajectory's energy.", "known_errors": ["Against 15 barriers of small molecules on Ru, Rh, Ir and NiAl, derived from measurements (three are those of functionals that match molecular beams, one of them RPBE), the mean absolute error was 0.41 eV (46% of the mean size) in rev-vdW-DF2, 0.50 (55%) in r²SCAN+rVV10, 0.35 (39%) in optB88-vdW and 0.16 (18%) in RPBE. On average rev-vdW-DF2 put the 7 from the gas 0.56 eV (77%) too low, the 5 splittings on the surface 0.29 eV (31%) too low and the 3 recombinations 0.28 eV (22%) too high. In rev-vdW-DF2, 29 differences between them of over 0.2 eV (0.87 on average) were 58% off, and 86% had the right sign. So rev-vdW-DF2 missed our pass mark (0.2 eV and 25%, with differences under 50% off and 85% right in sign). RPBE met it. Trends between faces are barely tested. No measured case had a halogen, a precursor or a large ligand, or was on Mo or a silicide.", "A random 162 steps were searched again on PET-MAD alone, about three times as hard and from another seed. In rev-vdW-DF2 its top was over 0.1 eV lower (about 14% of a typical barrier) in 24, and that much higher in 11. Only 10 of the lower ones were converged saddles that lead to the products, and those were at most 0.5 eV lower.", "As a test of the program alone, VASP made r²SCAN+rVV10 single points on the same structures for 1099 steps of smaller fragments without spin. Its barriers differed from our DFT code's by a mean 0.004 eV (0.6% of their mean size), and by at most 0.03."], "outcome": "The top is a saddle that was converged on DFT's forces, with a negative curvature along its mode. DFT relaxations from its two sides gave the structures before and after it. Those could stop at 0.05 eV/Å, so either may be a shelf and no true minimum.", "top_above_the_reactants_eV": {"rev-vdW-DF2": 0.43, "r²SCAN+rVV10": 0.55, "optB88-vdW": 0.42, "RPBE": 0.42, "range": "0.13 eV, 29% of their mean size (0.13 eV without RPBE)"}, "reaction_energy_eV": {"rev-vdW-DF2": -0.42, "r²SCAN+rVV10": -0.41, "optB88-vdW": -0.39, "RPBE": -0.52, "range": "0.13 eV, 30% of their mean size (0.03 eV without RPBE)", "signs": "agree"}, "rates": {"about": "By transition-state theory, at kT/h over the highest in free energy of the top and the two sides, with no tunnelling, diffusion or count of equivalent paths. Where two fragments meet, a constant is per site, and is to be multiplied by both coverages. The adsorbate's atoms vibrate harmonically on a rigid slab, with imaginary modes and those under 50 cm⁻¹ raised to that, which understates the entropy of what is loosely bound.", "°C": [200, 300, 400], "forward": {"rev-vdW-DF2_zero_point_change_to_the_top_eV": -0.02, "rev-vdW-DF2_prefactor_over_the_top_at_300_°C_per_s": "8.7e+12", "log10_rate_constant_per_s": {"rev-vdW-DF2": [8.6, 9.4, 9.9], "r²SCAN+rVV10": [7.3, 8.3, 9.0], "optB88-vdW": [8.7, 9.5, 10.0], "RPBE": [8.7, 9.4, 10.0], "range": [1.4, 1.2, 1.0], "range_without_RPBE": [1.4, 1.2, 1.0]}}, "backward": {"rev-vdW-DF2_zero_point_change_to_the_top_eV": -0.06, "rev-vdW-DF2_prefactor_over_the_top_at_300_°C_per_s": "9.3e+12", "log10_rate_constant_per_s": {"rev-vdW-DF2": [4.5, 6.1, 7.1], "r²SCAN+rVV10": [3.4, 5.1, 6.3], "optB88-vdW": [5.0, 6.5, 7.5], "RPBE": [3.5, 5.2, 6.4], "range": [1.6, 1.4, 1.2], "range_without_RPBE": [1.6, 1.4, 1.2]}}}, "in_rev-vdW-DF2": {"apart": {"cyclo[CH(SiI2)CHCHCHCH]*": "I to 1 Hf (×2); Si to 1 Hf; C to 1 Hf", "(Cp)*": "C to 1 Hf (×5)", "SiI2*": "I to 1 Hf (×2); Si to 2 Hf and 1 Si"}, "along_the_path": {"before": {"eV_against_the_top_on_the_structures_mesh": -0.41, "parting_Si2–C4_Å": 2.0, "bonded": "I to 1 Hf (×2); Si to 1 Hf; C to 1 Hf"}, "top": {"eV_against_the_top_on_the_structures_mesh": 0.0, "parting_Si2–C4_Å": 2.87, "bonded": "I to 1 Hf (×2); Si to 1 Hf; C to 1 Hf (×2)"}, "after": {"eV_against_the_top_on_the_structures_mesh": -0.81, "parting_Si2–C4_Å": 3.53, "bonded": "I to 1 Hf (×2); Si to 3 Hf and 1 Si; C to 1 Hf (×5)"}}, "at_the_top": {"bonds_to_the_slab_Å": {"I1–Hf(s)": [2.97], "Si2–Hf(s)": [2.57], "I3–Hf(s)": [2.96], "C8–Hf(s)": [2.62], "C10–Hf(s)": [2.45]}, "own_bonds_Å": {"I1–Si2": 2.71, "Si2–I3": 2.73, "C4–C6": 1.41, "C6–C8": 1.41, "C8–C10": 1.44, "C4–C12": 1.41, "C10–C12": 1.43}, "bader_charge_e": -1.05, "bader_charges_e": {"I1": -0.43, "Si2": 0.3, "I3": -0.44, "C4": -0.09, "C6": -0.05, "C8": -0.19, "C10": -0.26, "C12": -0.07}, "work_function_eV": {"clean": 4.4, "with_it": 4.49}, "d_band_centre_of_the_bonded_atoms_when_clean_eV": 1.39, "largest_move_of_a_slab_atom_Å": 0.38, "wavenumbers_cm-1": "64i 31 41 46 62 66 80 84 94 115 131 141 171 262 295 569 590 679 716 741 807 812 825 863 983 997 1034 1044 1108 1231 1322 1330 1403 1414 3095 3101 3110 3121 3132", "structure_Å": "I1 0.00 0.00 2.62; Si2 0.27 2.48 1.56; I3 -2.02 3.58 2.57; C4 2.55 2.92 3.23; H5 1.68 2.61 3.81; C6 2.86 4.25 2.87; H7 2.21 5.12 2.99; C8 4.17 4.28 2.33; H9 4.76 5.18 2.18; C10 4.67 2.93 2.33; H11 5.71 2.64 2.27; C12 3.64 2.10 2.87; H13 3.71 1.02 3.02; Hf(s) 0.24 -0.32 -0.32; Hf(s) 0.88 2.96 -0.90; Hf(s) -2.11 4.31 -0.30; Hf(s) 4.16 3.19 -0.05"}}, "run_times": ["a search for a fragment's poses with the learned potential PET-MAD (61 atoms): 491 s on 16 vCPUs (AMD EPYC).", "a search for a step's saddles with the learned potential PET-MAD (61 atoms): 971 s on 16 vCPUs (AMD EPYC).", "rev-vdW-DF2 search for a saddle and its ends in our DFT code, with the learned potential PET-MAD choosing the steps, 2 runs (61 atoms): 505 to 1,097 s each on 16 vCPUs (AMD EPYC, Intel Xeon).", "rev-vdW-DF2 relaxation of a slab in our DFT code (48 atoms): 69 s on 16 vCPUs (Intel Xeon).", "rev-vdW-DF2 single point on a slab in our DFT code, with a search for lower electronic states, 3 runs (48 to 61 atoms): 25 to 352 s each on 16 vCPUs (Intel Xeon).", "r²SCAN+rVV10 single point on a slab in our DFT code, with a search for lower electronic states, 2 runs (48 to 61 atoms): 90 to 354 s each on 16 vCPUs (AMD EPYC, Intel Xeon).", "optB88-vdW single point on a slab in our DFT code, with a search for lower electronic states, 2 runs (48 to 61 atoms): 50 to 53 s each on 16 vCPUs (AMD EPYC, Intel Xeon).", "RPBE single point on a slab in our DFT code, with a search for lower electronic states, 2 runs (48 to 61 atoms): 24 to 68 s each on 16 vCPUs (AMD EPYC, Intel Xeon).", "searches for saddles and their ends with a learned potential, and not DFT (61 atoms): 26 s on one shared H100.", "rev-vdW-DF2 force constants of an adsorbate by finite differences in our DFT code, 3 runs (61 atoms): 253 to 776 s each on 16 vCPUs (AMD EPYC, Intel Xeon)."]}